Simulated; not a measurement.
{"formula": "PbSnBr4", "space_group": "C2/m", "property": "band gap", "method": {"name": "HSE06, without phonons or spin–orbit coupling, but for the values that name the coupling", "program": "dft", "known_error": "In our tests on ten halides of Tl or Pb, HSE06 without spin–orbit coupling missed the measured gap by 0.3 eV on average, either way."}, "notes": ["HSE06's band edges were sought on its k-mesh, at points where the ground state's bands lie at or near their edges, and where its own levels pointed to a narrower gap. So a place that symmetry doesn't fix is usually taken from those bands, and is only rough.", "The change that spin–orbit coupling makes to the gap is from HSE06 made self-consistent with it.", "In our tests on five halides of Tl or Pb, HSE06's gap with the coupling was 0.4 to 1.0 eV narrower than the measured one.", "Coordinates of k are in the reciprocal axes of the conventional cell."], "values": {"band_gap_eV": 2.7, "gap_type": "indirect", "valence_top_at": "near k = (0, 0.33, 0)", "conduction_bottom_at": "zone-boundary point k = (1, 0, 0)", "least_direct_gap_eV": 2.87, "least_direct_gap_at": "zone-boundary point k = (1, 0, 0)", "band_gap_with_spin_orbit_eV": 2.41, "least_direct_gap_with_spin_orbit_eV": 2.57}, "structure": {"cell": {"a": 14.687, "b": 4.35, "c": 7.53, "beta": 120.81}, "sites": [["Pb", "2a", 0, 0, 0], ["Sn", "2d", 0, 0.5, 0.5], ["Br", "4i", 0.1324, 0, 0.4701], ["Br", "4i", 0.3669, 0, 0.0381]], "relaxed_in": "r²SCAN+rVV10", "starting_structure": "a calculated one from the Alexandria database"}, "ground_state": {"method": "r²SCAN+rVV10", "program": "dft", "energy_above_hull_meV_per_atom": 48, "band_gap_eV": 2.21, "band_gap_with_spin_orbit_eV": 1.93, "magnetic_order": "none"}, "run_times": {"this_property": ["HSE06 single point with band energies, 2 runs (6 atoms): 6 s (48 k-points, bands at 3 k-points) and 6 s (30 k-points, bands at 2 k-points) on 16 vCPUs (AMD EPYC).", "HSE06+SOC single point with band energies (6 atoms, 30 k-points, bands at 2 k-points): 51 s on 16 vCPUs (Intel Xeon).", "Together these used 17 vCPU-minutes."]}}